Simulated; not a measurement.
{"formula": "Rh6Ir2Cu", "space_group": "C2/m", "property": "relaxed structure and formation energy", "method": {"name": "r²SCAN", "program": "dft", "known_error": "On alloys and other crystals with few anions or none in our tests, it missed measured formation enthalpies by 0.05 eV per atom and volumes by 1.5% on average. Its competing phases and elements may have used any of our builds. Put on one zero, their energies agreed within 0.13 meV per atom in nine of ten, but about one magnetic run in fifty ended in another state."}, "notes": ["A learned potential took the relaxation's first steps, and DFT finished it. No distortion of lower symmetry was looked for, except any that an order of spins or orbitals brings, so the crystal may be unstable against one.", "The values with spin–orbit coupling rest on a further run, with no atom moved. All the others leave it out.", "The hull is built from a list of measured and predicted phases of these elements, in the same method. Most of those were relaxed by a learned potential and then loosely by DFT, which in a few left the potential's cell as it was.", "In our tests the cohesive energies of 22 transition metals missed by 0.4 eV per atom on average, and a compound carries its elements' errors in proportion.", "The states at the Fermi level are averaged over about 0.1 eV.", "A label such as Rh1 counts that element's sites, in the structure's order.", "The formation energy is relative to fcc Rh, fcc Ir and fcc Cu.", "Our list of phases has no other structure of this formula, so none was compared."], "values": {"formation_energy_eV_per_atom": 0.014, "energy_above_hull_meV_per_atom": 32, "cohesive_energy_eV_per_atom": 5.63, "band_gap_eV": 0.0, "states_at_fermi_level_per_eV_per_atom": 1.17, "unenhanced_sommerfeld_coefficient_mJ_per_K2_per_mol_of_atoms": 2.77, "density_g_per_cm3": 14.44, "volume_Å3_per_atom": 13.62, "magnetic_order": "none", "formation_energy_with_spin_orbit_eV_per_atom": 0.005, "band_gap_with_spin_orbit_eV": 0.0, "states_at_fermi_level_with_spin_orbit_per_eV_per_atom": 1.16, "dimensions_of_bonding": 3, "is_polar": false, "nearest_neighbours_Å": {"Rh–Ir": 2.65, "Rh–Cu": 2.66}, "neighbours": {"Rh1": "1 Cu at 2.66 Å, 3 Ir (1 at 2.66 and 2 at 2.68 Å) and 8 Rh at 2.66 to 2.73 Å [cuboctahedron]", "Rh2": "3 Ir (2 at 2.66 and 1 at 2.69 Å) and 9 Rh at 2.66 to 2.71 Å [cuboctahedron]", "Rh3": "4 Ir (1 at 2.65, 2 at 2.68 and 1 at 2.70 Å), 5 Rh (2 at 2.66, 2 at 2.69 and 1 at 2.71 Å) and 3 Cu (2 at 2.66 and 1 at 2.69 Å) [cuboctahedron]", "Ir": "10 Rh at 2.65 to 2.70 Å and 2 Cu at 2.69 Å [cuboctahedron]", "Cu": "8 Rh (6 at 2.66 and 2 at 2.69 Å) and 4 Ir at 2.69 Å [cuboctahedron]"}, "shortest_distances_of_other_pairs_Å": {"Ir–Ir": 3.79, "Cu–Cu": 3.79}, "lowest_mixture_of_other_formulas": [{"formula": "Rh4Ir", "space_group": "I4/m", "share_of_atoms": 0.556, "formation_energy_eV_per_atom": -0.018, "structure_is_from": "Alexandria"}, {"formula": "Rh2Ir", "space_group": "Immm", "share_of_atoms": 0.333, "formation_energy_eV_per_atom": -0.025, "structure_is_from": "Alexandria"}, {"formula": "Cu", "share_of_atoms": 0.111}], "energy_above_that_mixture_meV_per_atom": 32}, "structure": {"cell": {"a": 8.473, "b": 3.788, "c": 8.05, "beta": 108.4}, "sites": [["Rh", "4i", 0.001, 0, 0.331], ["Rh", "4i", 0.3324, 0, 0.4437], ["Rh", "4i", 0.3341, 0, 0.1076], ["Ir", "4i", 0.3301, 0, 0.7769], ["Cu", "2a", 0, 0, 0]], "relaxed_in": "r²SCAN", "before_relaxation": {"source": "a calculated one from the Alexandria database", "space_group": "C2/m", "cell": {"a": 8.568, "b": 3.832, "c": 8.14, "beta": 108.32}, "sites": [["Rh", "4i", 0.0011, 0, 0.3309], ["Rh", "4i", 0.3323, 0, 0.4436], ["Rh", "4i", 0.3345, 0, 0.1077], ["Ir", "4i", 0.3299, 0, 0.7767], ["Cu", "2a", 0, 0, 0]]}}, "notes_on_the_results": {"notes": ["No lower state came from starting with parallel or opposed spins."]}, "run_times": {"relaxation_and_ground_state": ["The learned potential PET-MAD, first guess at the structure, which DFT may not use (9 atoms): 14 s on 4 vCPUs (AMD EPYC).", "r²SCAN single point, 3 runs (9 atoms): from 17 s (72 k-points, spin-polarised) to 22 s (288 k-points, light settings) on 4 vCPUs (Intel Xeon), summing to 57 s.", "r²SCAN single point, 17 runs: from 6 s to 29 s (both of those: 9 atoms, 288 k-points, spin-polarised, light settings) on 16 vCPUs, summing to 4.0 min.", "r²SCAN relaxation, 2 runs (9 atoms): 16 s (300 k-points, 4 steps) and 21 s (768 k-points, 3 steps) on 16 vCPUs (Intel Xeon).", "r²SCAN single point with band energies (9 atoms, 384 k-points, bands at 546 k-points): 29 s on 16 vCPUs (Intel Xeon).", "r²SCAN single point with density of states (9 atoms, 144 k-points, 1,152-point k-mesh for the density of states): 11 s on 16 vCPUs (Intel Xeon).", "r²SCAN+SOC single point with density of states (9 atoms, 144 k-points, 1,152-point k-mesh for the density of states): 53 s on 16 vCPUs (Intel Xeon).", "Together these used 1.7 vCPU-hours."]}}